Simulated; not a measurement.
{"formula": "Ba3CdTa2O9", "space_group": "P-3m1", "property": "band gap", "method": {"name": "HSE06, without phonons or spin–orbit coupling, but for the values that name the coupling", "program": "dft"}, "notes": ["The change that spin–orbit coupling makes to the gap is from HSE06 made self-consistent with it."], "values": {"band_gap_eV": 5.12, "gap_type": "indirect", "valence_top_at": "A", "conduction_bottom_at": "Γ", "least_direct_gap_eV": 5.28, "least_direct_gap_at": "A", "band_gap_with_spin_orbit_eV": 4.99, "least_direct_gap_with_spin_orbit_eV": 5.12}, "structure": {"cell": {"a": 5.885, "c": 7.273}, "sites": [["Ba", "1a", 0, 0, 0], ["Ba", "2d", "1/3", "2/3", 0.3369], ["Cd", "1b", 0, 0, 0.5], ["Ta", "2d", "1/3", "2/3", 0.832], ["O", "3e", 0.5, 0, 0], ["O", "6i", 0.1767, 0.8233, 0.6864]], "relaxed_in": "r²SCAN", "starting_structure": "a calculated one from the Materials Project"}, "ground_state": {"method": "r²SCAN", "program": "dft", "energy_above_hull_meV_per_atom": 0, "band_gap_eV": 4.1, "band_gap_with_spin_orbit_eV": 3.96, "magnetic_order": "none"}, "notes_on_the_results": {"on_the_method": {"known_error": "In our tests on 35 oxides of early transition metals to which it gave over 4 eV, HSE06's gap was always wider than the measured one, mostly an edge of absorption, by 1.0 eV on average."}}, "run_times": {"this_property": ["HSE06 single point with band energies (15 atoms, 36 k-points, bands at 5 k-points): 16 s on 16 vCPUs (AMD EPYC).", "HSE06 single point (15 atoms, 18 k-points): 8 s on 16 vCPUs (AMD EPYC).", "HSE06+SOC single point (15 atoms, 18 k-points): 42 s on 16 vCPUs (AMD EPYC).", "Together these used 18 vCPU-minutes."]}}